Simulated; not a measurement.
{"formula": "Gd4OsCl4", "space_group": "C2/c", "property": "Mössbauer parameters", "of": {"nucleus": "155Gd"}, "method": {"name": "r²SCAN+rVV10", "program": "dft", "known_error": "In our tests its isomer shifts missed 17 measured ones by 0.02 mm/s on average, of a range of 0.7."}, "notes": ["The parameters are for atoms at rest. Velocities are for the γ ray of 86.5 keV. The coupling is eQVzz, for the ground level's tabulated quadrupole moment Q of +1270 mb (Stone, IAEA, INDC(NDS)-0833, 2021). A site's number counts its element's sites in the structure's order.", "The isomer shift is against a source in SmPd₃, from the density at the nucleus by a straight line that is fitted to the measured shifts of 17 sites. Thirteen of those sites are in closely related silicides, and none is in an oxide. In our tests on three metals, Vzz was 0.4 to 1.6 times the measured one.", "Spin–orbit coupling is left out, which can move the gradients at and beside Gd and Os. In our tests it moved some heavy elements' by next to nothing, and Bi's in Bi₂Se₃ by over half.", "The gradients are those of the magnetic state, whose order, uneven filling of the orbitals or slight distortion can give a site a gradient or an asymmetry that the structure's symmetry forbids.", "The remaining notes are on the crystal's structure and ground state.", "A non-collinear magnetic order, of which none was calculated, may be lower.", "r²SCAN+rVV10 can choose the wrong magnetic order, or give one to a crystal that really has none."], "caution": "The crystal's structure or ground state is in some doubt; see the notes after the results.", "structure": {"cell": {"a": 12.259, "b": 12.07, "c": 6.515, "beta": 90.3}, "sites": [["Gd", "8f", 0.0771, 0.1838, 0.4879], ["Gd", "8f", 0.1813, 0.0776, 0.007], ["Os", "4e", 0, 0.9942, 0.25], ["Cl", "8f", 0.1189, 0.3018, 0.0919], ["Cl", "8f", 0.1992, 0.3846, 0.593]], "relaxed_in": "r²SCAN+rVV10", "starting_structure": "a guess, made by putting other elements into another crystal's structure, and relaxing or resizing it with learned potentials"}, "values": {"sites": {"Gd1": {"isomer_shift_mm_per_s": 0.27, "quadrupole_coupling_mm_per_s": 5.78, "Vzz_1e21_V_per_m2": 13.1, "asymmetry": 0.64, "Vzz_axis": "towards a neighbouring Cl"}, "Gd2": {"isomer_shift_mm_per_s": 0.28, "quadrupole_coupling_mm_per_s": 4.88, "Vzz_1e21_V_per_m2": 11.1, "asymmetry": 0.69, "Vzz_axis": "at 18° to its shortest bond (to Cl)"}}, "mean_isomer_shift_mm_per_s": 0.28}, "ground_state": {"method": "r²SCAN+rVV10", "program": "dft", "energy_above_hull_meV_per_atom": 0, "magnetic_order": "antiferromagnetic", "kind_of_order_is_decided_in_this_method": false}, "notes_on_the_results": {"notes": ["No hyperfine field is given, since in our tests at Eu and Gd its contact part was 3 to 8 times the whole measured field.", "The remaining notes are on the crystal's structure and ground state.", "The magnetic order is undecided, since the lowest states are too close to rank with confidence.", "The gap depends on the order: in r²SCAN+rVV10 and on the same k-points, another state, with a net moment of 7.0 μB per formula unit, has a gap that is 0.17 eV narrower.", "At its size, the gap in r²SCAN+rVV10 is typically 20 to 40% too narrow, by our tests, and can be under half the real one."]}, "run_times": {"this_property": ["r²SCAN+rVV10 single point with electric field gradients (18 atoms, 96 k-points, spin-polarised): 3.9 min on 16 vCPUs (Intel Xeon)."]}}